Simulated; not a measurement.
{"formula": "Ba3Ga3NbSi2O14", "space_group": "P321", "property": "piezoelectric response", "method": {"name": "r²SCAN, from the Berry phases and stresses of strained cells, the Born charges and the vibrations at Γ, at 0 K", "program": "dft", "known_error": "In our tests of r²SCAN on three crystals like wurtzite, d₃₃ was 2 to 20% from the measured one, and a soft crystal's coefficients, or those whose electrons' and atoms' parts largely cancel, can be much further off."}, "notes": ["The coefficients are the independent ones of one domain, in Voigt's notation, with x along a and y in the plane of a and b. e is for a held strain, and d for a free crystal.", "The remaining notes are on the crystal's structure and ground state.", "In a wide-gap oxide of Ti, V, Nb, Ta, Mo or W, the gap in r²SCAN is typically 0 to 15% below the measured edge of absorption, by our tests."], "structure": {"cell": {"a": 8.537, "c": 5.2}, "sites": [["Ba", "3e", 0.4305, 0, 0], ["Ga", "3f", 0.7438, 0, 0.5], ["Nb", "1a", 0, 0, 0], ["Si", "2d", "1/3", "2/3", 0.4805], ["O", "2d", "1/3", "2/3", 0.7872], ["O", "6g", 0.1096, 0.8925, 0.7737], ["O", "6g", 0.1758, 0.701, 0.3549]], "relaxed_in": "r²SCAN", "starting_structure": "a calculated one from the Materials Project"}, "values": {"largest_longitudinal_e_C_per_m2": 0.49, "largest_longitudinal_d_pC_per_N": 5.8, "largest_shear_d_pC_per_N": 11.7, "size_of_hydrostatic_d_pC_per_N": 0.0, "largest_longitudinal_g_mV_m_per_N": 51.6, "largest_thickness_coupling_k2_percent": 1.5, "largest_shear_thickness_coupling_k2_percent": 5.0, "largest_clamped_film_e31f_C_per_m2": 0.71, "largest_harvesting_figure_GPa": 4.6, "e_C_per_m2": {"e11": -0.49, "e14": -0.05}, "d_pC_per_N": {"d11": -5.8, "d14": -1.8}, "elastic_constants_GPa": {"C11": 150, "C12": 64.4, "C13": 74.5, "C33": 170, "C44": 57.2, "C14": -4.6}}, "ground_state": {"method": "r²SCAN", "program": "dft", "energy_above_hull_meV_per_atom": 0, "magnetic_order": "none"}, "notes_on_the_results": {"notes": ["The longitudinal e is largest in size along a, at −0.49 C/m². Of that, +0.09 comes from the electrons with the atoms held, and −0.58 from the atoms' shifts, to which the vibration at 106 cm⁻¹ (37% O, 35% Ga and 24% Ba, by kinetic energy) gives −0.36.", "A plate's most nearly longitudinal thickness vibration has a coupling k² of up to 1.5%, with the plate's normal along a. Along it, the static permittivity with the cell held is 12.0, and the stiffness against stretching is 150 GPa. A shear thickness vibration's k² is up to 5.0%, with the normal along (x, y, z) = (0.00, 1.00, 0.08). Its motion is along (x, y, z) = (1.00, 0.00, 0.00), with an e of 0.49 C/m² in size and a stiffness at zero field of 42.2 GPa. The static permittivity along that normal is 12.0.", "In a film that its substrate holds in the plane, the transverse coefficient e₃₁,f, which is the charge on its faces for a stretch in the plane, is up to 0.71 C/m² in size, with the film's normal along a. With that normal, e₃₁,f is +0.71 C/m² for a stretch along (x, y, z) = (0.00, 0.99, −0.13), against +0.23 for one across that. Of the +0.71, −0.14 comes from the electrons with the atoms held, and +0.85 from the atoms' shifts, to which the vibration at 106 cm⁻¹ (37% O, 35% Ga and 24% Ba, by kinetic energy) gives +0.51. The harvesting figure e₃₁,f²/ε is up to 4.6 GPa, with the normal along a, where the film's relative permittivity is 12.2.", "In size, the largest longitudinal d is 5.8 pC/N, along a. The largest voltage coefficient g of a plate with electrodes on its faces, which is d over the free crystal's permittivity, both along its normal, is 51.6 mV m/N, along a. The largest shear coefficient of any cut is 11.7 pC/N in size, with the field along (x, y, z) = (0.00, 1.00, 0.07), and the shear in a plane that contains the field. The crystal isn't polar, so an equal pressure on all sides gives no polarisation."]}, "run_times": {"this_property": ["r²SCAN DFPT Γ-point phonons, permittivity and Born charges with their ground state (23 atoms, 36 k-points, 36-point k-mesh for the density and further k-points of its own for the field's response): 99 s on 16 vCPUs (Intel Xeon).", "r²SCAN single point with Berry-phase polarisation, 5 runs (23 atoms, 45 k-points): 62 to 96 s each on 4 vCPUs (AMD EPYC), summing to 7.2 min.", "Together these used 55 vCPU-minutes."]}}